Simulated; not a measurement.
{"formula": "Sr2ZnBi2", "space_group": "Cmc2_1", "property": "band gap under pressure", "method": {"name": "r²SCAN+rVV10, from cells of slightly less and more volume with the shape and atoms relaxed, at 0 K", "program": "dft", "known_error": "In our tests of r²SCAN on nine mostly stiff crystals without moments, the gap's dE/d ln V was on average 1.0 eV from the measured one and its dE/dP 7 meV per GPa, though a soft crystal's error per GPa can be many times that."}, "notes": ["The remaining notes are on the crystal's structure and ground state.", "Without spin–orbit coupling, the gap in r²SCAN+rVV10 of a compound of Pb, Bi or Po can be far wider than the real one, as it is in PbTe and Bi₂Te₃.", "With spin–orbit coupling a gap in r²SCAN+rVV10 is usually too narrow, so it needn't be nearer the real one than the gap without."], "caution": "Some of these results are doubtful; see the notes after them.", "structure": {"cell": {"a": 4.759, "b": 17.788, "c": 7.866}, "sites": [["Sr", "4a", 0, 0.0222, 0], ["Sr", "4a", 0, 0.207, 0.3147], ["Zn", "4a", 0, 0.4122, 0.1533], ["Bi", "4a", 0, 0.1652, 0.7371], ["Bi", "4a", 0, 0.4312, 0.7837]], "relaxed_in": "r²SCAN+rVV10", "starting_structure": "a calculated one from the Open Quantum Materials Database"}, "values": {"gap_slope_with_pressure_meV_per_GPa": 79.4, "gap_slope_with_log_volume_eV": -2.45, "least_direct_gap_slope_with_log_volume_eV": -2.45, "hydrostatic_bulk_modulus_GPa": 30.9}, "ground_state": {"method": "r²SCAN+rVV10", "program": "dft", "energy_above_hull_meV_per_atom": 20, "band_gap_eV": 0.29, "band_gap_with_spin_orbit_eV": 0.0, "magnetic_order": "none"}, "notes_on_the_results": {"notes": ["With 1% less and more volume (steps of 0.01 in ln V), and the shape and atoms relaxed, the pressure changes by +0.31 and −0.30 GPa, which is a bulk modulus of 30.9 GPa. Each 1% of volume changes a by 0.10%, b by 0.19% and c by 0.71%.", "The r²SCAN+rVV10 gap changes by +25 meV when squeezed and by −24 meV when stretched, so dE/d ln V is −2.45 eV and dE/dP is 79.4 meV per GPa.", "The gap stays direct, so the least direct gap has nearly the same slope.", "Spin–orbit coupling closes the gap in r²SCAN+rVV10, so these values, which leave it out, may be far off.", "The remaining notes are on the crystal's structure and ground state.", "The crystal lies 20 meV per atom above another structure of this formula, one built by analogy with a form of Ba₂ZnBi₂, in space group Ibam."]}, "run_times": {"this_property": ["r²SCAN+rVV10 relaxation in a fixed cell, 6 runs (10 atoms, 144 k-points): from 13 s (1 step) to 36 s (4 steps) on 16 vCPUs (AMD EPYC), summing to 2.4 min.", "r²SCAN+rVV10 single point with band energies, 3 runs (10 atoms, 80 k-points, bands at 102 k-points): 17 to 18 s each on 16 vCPUs (AMD EPYC), summing to 53 s.", "Together these used 52 vCPU-minutes."]}}